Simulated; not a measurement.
{"formula": "C18H18N6O12", "space_group": "P-1", "property": "relaxed structure and formation energy", "method": {"name": "r²SCAN+rVV10", "program": "dft", "known_error": "On molecular and organic crystals with hydrogen in our tests, none with a Hubbard U, it put 14 formation energies 0.1 eV per atom below their measured enthalpies, and made volumes 5% too small, on average. Its competing phases and elements may have used any of our builds. Put on one zero, their energies agreed within 0.13 meV per atom in nine of ten, but about one magnetic run in fifty ended in another state."}, "notes": ["The hull is built from a list of measured and predicted phases of these elements, in the same method. Most of those were relaxed by a learned potential and then loosely by DFT, which in a few left the potential's cell as it was.", "The formation energy leaves out zero-point energy, which matters with so much hydrogen, and in our tests those of compounds rich in N–H bonds lay 0.06 to 0.19 eV per atom below their measured enthalpies.", "The cohesive energy is relative to free atoms, and not to free molecules.", "An organic compound can lie far above the hull and still keep, since its bonds change only over high barriers.", "The groups are judged by their atoms' distances, and leave out bonds to metals.", "A label such as C1 counts that element's sites, in the structure's order.", "The formation energy is relative to graphite, H₂ molecules, O₂ molecules and N₂ molecules.", "In a crystal of molecules, the gap in r²SCAN+rVV10 was typically 35 to 45% narrower than by G₀W₀ in our tests."], "values": {"formation_energy_eV_per_atom": -0.271, "energy_above_hull_meV_per_atom": 423, "cohesive_energy_eV_per_atom": 4.79, "band_gap_eV": 2.43, "gap_is_direct": false, "least_direct_gap_eV": 2.45, "density_g_per_cm3": 1.62, "volume_Å3_per_atom": 9.71, "magnetic_order": "none", "covalent_groups_of_non_metals_per_formula_unit": {"C7H3N2O6": 2, "C4H12N2": 1}, "dimensions_of_bonding": 0, "is_polar": false, "nearest_neighbours_Å": {"H–N": 1.05, "C–H": 1.08, "O–N": 1.22, "C–O": 1.26, "C–C": 1.38}, "neighbours": {"C1": "3 C (2 at 1.39 and 1 at 1.51 Å)", "C2 and C7": "2 C at 1.38 to 1.39 Å and 1 N at 1.46 Å", "C3": "2 O at 1.26 Å (126° apart) and 1 C at 1.51 Å", "C4, C5 and C6": "1 H at 1.08 Å and 2 C at 1.38 to 1.39 Å (C–C–C 117 to 119°)", "C8 and C9": "2 H at 1.09 Å (109° apart), 1 N at 1.49 Å and 1 C at 1.51 Å (N–C–C 110°)", "H1, H3, H5, H6, H7, H8 and H9": "1 C at 1.08 to 1.09 Å", "H2 and H4": "1 N at 1.05 to 1.06 Å, facing 1 O at 1.63 to 1.66 Å (N–H···O 164 to 166°)", "O1 and O3": "1 C at 1.26 Å", "O2, O4, O5 and O6": "1 N at 1.22 to 1.23 Å", "N1 and N3": "2 O at 1.22 to 1.23 Å (124° apart) and 1 C at 1.46 Å", "N2": "2 H at 1.05 and 1.06 Å (111° apart) and 2 C at 1.49 Å (C–N–C 111°)"}, "lowest_mixture_of_other_formulas": [{"formula": "NH4HCO3", "space_group": "Pccn", "share_of_atoms": 0.556, "formation_energy_eV_per_atom": -0.965, "structure_is_from": "the Materials Project"}, {"formula": "C3H3O3N3", "space_group": "C2/c", "share_of_atoms": 0.222, "formation_energy_eV_per_atom": -0.711, "structure_is_from": "the Materials Project"}, {"formula": "C", "share_of_atoms": 0.222}], "energy_above_that_mixture_meV_per_atom": 423}, "structure": {"cell": {"a": 6.637, "b": 8.899, "c": 10.521, "alpha": 65.96, "beta": 85.87, "gamma": 68.21}, "sites": [["C", "2i", 0.0022, 0.2219, 0.0436], ["C", "2i", 0.0543, 0.4086, 0.8145], ["C", "2i", 0.0569, 0.1365, 0.2], ["C", "2i", 0.0988, 0.6177, 0.2477], ["C", "2i", 0.1071, 0.3306, 0.958], ["C", "2i", 0.1536, 0.807, 0.0152], ["C", "2i", 0.2005, 0.7262, 0.1591], ["C", "2i", 0.381, 0.1329, 0.5514], ["C", "2i", 0.4404, 0.8471, 0.5443], ["H", "2i", 0.1371, 0.5588, 0.3596], ["H", "2i", 0.1562, 0.0116, 0.5911], ["H", "2i", 0.2281, 0.3532, 1.0035], ["H", "2i", 0.2111, 0.0924, 0.4172], ["H", "2i", 0.2363, 0.8913, 0.9492], ["H", "2i", 0.2558, 0.2622, 0.5332], ["H", "2i", 0.3574, 0.7751, 0.5212], ["H", "2i", 0.4449, 0.0661, 0.6611], ["H", "2i", 0.5049, 0.7773, 0.654], ["O", "2i", 0.0147, 0.9825, 0.73], ["O", "2i", 0.1121, 0.5965, 0.5993], ["O", "2i", 0.1709, 0.1913, 0.2471], ["O", "2i", 0.2933, 0.5507, 0.7832], ["O", "2i", 0.4184, 0.6692, 0.3469], ["O", "2i", 0.4392, 0.8647, 0.1446], ["N", "2i", 0.1614, 0.5266, 0.7258], ["N", "2i", 0.2777, 0.0257, 0.5233], ["N", "2i", 0.364, 0.7558, 0.2216]], "relaxed_in": "r²SCAN+rVV10", "before_relaxation": {"source": "a measured one from the Crystallography Open Database", "space_group": "P-1", "cell": {"a": 6.697, "b": 9.165, "c": 10.594, "alpha": 65.34, "beta": 85.98, "gamma": 69.31}, "sites": [["C", "2i", 0.0001, 0.2226, 0.0439], ["C", "2i", 0.0523, 0.4065, 0.8154], ["C", "2i", 0.0535, 0.1388, 0.2001], ["C", "2i", 0.0982, 0.6206, 0.2463], ["C", "2i", 0.1032, 0.3308, 0.958], ["C", "2i", 0.1522, 0.8077, 0.0148], ["C", "2i", 0.1973, 0.7285, 0.1579], ["C", "2i", 0.3871, 0.1283, 0.551], ["C", "2i", 0.4341, 0.8538, 0.5428], ["H", "2i", 0.1316, 0.5677, 0.3445], ["H", "2i", 0.1735, 0.0132, 0.5818], ["H", "2i", 0.2074, 0.3525, 0.9969], ["H", "2i", 0.2168, 0.0843, 0.4327], ["H", "2i", 0.2237, 0.8816, 0.9575], ["H", "2i", 0.2813, 0.2436, 0.5338], ["H", "2i", 0.359, 0.7903, 0.521], ["H", "2i", 0.446, 0.0703, 0.6498], ["H", "2i", 0.4948, 0.7874, 0.6414], ["O", "2i", 0.0178, 0.9781, 0.7294], ["O", "2i", 0.11, 0.5929, 0.5993], ["O", "2i", 0.1649, 0.1934, 0.2474], ["O", "2i", 0.2937, 0.5456, 0.782], ["O", "2i", 0.4137, 0.6736, 0.3458], ["O", "2i", 0.4356, 0.8658, 0.1434], ["N", "2i", 0.1603, 0.5228, 0.7256], ["N", "2i", 0.2797, 0.026, 0.5228], ["N", "2i", 0.3597, 0.7586, 0.2207]]}}, "measured": ["Measured at 100 K: a = 6.697 Å, b = 9.165 Å, c = 10.594 Å, α = 65.34°, β = 85.98° and γ = 69.31° (Burchell et al., Acta Crystallographica B, 2001; COD 2103608). The relaxed volume is 4.7% smaller. In the measured cell, the relaxed fractional coordinates put every atom but H within 0.06 Å of its measured place, and every H within 0.20 Å. A measured place of H is often rough, above all where it was found with X-rays, which hardly see H and put it too near the atom that it is bonded to."], "notes_on_the_results": {"notes": ["DFT reaches this structure both by itself and after a learned potential has taken the relaxation's first steps. No distortion of lower symmetry was looked for, except any that an order of spins or orbitals brings, so the crystal may be unstable against one.", "The strongest bonds, judged by their lengths, form separate C₇H₃O₆N₂ and C₄H₁₂N₂ groups, and the shortest contact between those is H–O at 1.63 Å. Between atoms other than H it is O–N at 2.67 Å.", "Another structure of this formula, a measured one (COD 2206398) in space group Pc, made of separate C₆H₆O₄N₂ molecules, lies 275 meV per atom below the crystal. That structure has a formation energy of −0.546 eV per atom and 8.8 Å³ per atom, and is listed with 36 atoms in its primitive cell. On its own mesh of k-points, that structure's gap is 3.9 eV in r²SCAN+rVV10.", "No moments survive from a start with parallel spins.", "The band gap is indirect, from the zone-boundary point k = (0, 0, 0.5) to the zone-boundary point k = (0.5, 0, −0.5). The least direct gap lies at a point near k = (0.31, 0, 0.42). Here k is in the reciprocal axes of the conventional cell."]}, "run_times": {"relaxation_and_ground_state": ["The learned potential PET-MAD, first guess at the structure, which DFT may not use (54 atoms): 44 s on 4 vCPUs (AMD EPYC).", "r²SCAN+rVV10 single point, 2 runs (54 atoms, 24 k-points, spin-polarised): 18 to 24 s each on 16 vCPUs (Intel Xeon).", "r²SCAN+rVV10 relaxation, 4 runs (54 atoms): from 13 s (24 k-points, 2 steps) to 38 s (90 k-points, 2 steps) on 16 vCPUs (Intel Xeon), summing to 1.9 min.", "r²SCAN+rVV10 single point with band energies, 2 runs (54 atoms, 24 k-points): 19 s (bands at 29 k-points) and 30 s (bands at 91 k-points) on 16 vCPUs (Intel Xeon).", "Together these used 58 vCPU-minutes."]}}